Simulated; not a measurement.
{"formula": "YSiTe3", "space_group": "P-31m", "property": "spin–orbit splittings at the band edges", "method": {"name": "r²SCAN with spin–orbit coupling", "program": "dft", "known_error": "In our tests on 11 semiconductors with no atom heavier than tellurium, r²SCAN's split-off energies were typically 5% under the measured ones (in Carrier and Wei, arXiv:cond-mat/0403409), while its gaps are usually too narrow, and its spin splittings have had only one test against measurement (Sakano et al., arXiv:1205.3005)."}, "notes": ["The bands, and so the gap, were made self-consistent with spin–orbit coupling, with no atom moved.", "The crystal has an inversion, which with time reversal keeps every level twofold, so no band's spins are split.", "Coordinates of k are in the reciprocal axes of the conventional cell.", "The remaining notes are on the crystal's structure and ground state.", "Without spin–orbit coupling, a narrow gap in r²SCAN+rVV10 of a compound of Sb, Te, Hg or Tl can be too wide as well as too narrow.", "With spin–orbit coupling a gap in r²SCAN+rVV10 is usually too narrow, so it needn't be nearer the real one than the gap without."], "caution": "The crystal's structure or ground state is in some doubt; see the notes after the results.", "structure": {"cell": {"a": 7.253, "c": 7.291}, "sites": [["Y", "2c", "1/3", "2/3", 0], ["Si", "2e", 0, 0, 0.1581], ["Te", "6k", 0.3307, 0, 0.2649]], "relaxed_in": "r²SCAN+rVV10", "starting_structure": "a guess, made by putting other elements into another crystal's structure, and relaxing or resizing it with learned potentials"}, "values": {"r²SCAN_gap_without_the_coupling_eV": 1.14, "r²SCAN_gap_with_the_coupling_eV": 0.89, "valence_top_at": "Γ", "conduction_bottom_at": "near k = (0.67, −0.33, 0.04)", "valence_spin_splitting_meV": 0, "valence_spin_splitting_coefficient_α_eV_Å": 0, "conduction_spin_splitting_meV": 0, "conduction_spin_splitting_coefficient_α_eV_Å": 0}, "ground_state": {"method": "r²SCAN+rVV10", "program": "dft", "energy_above_hull_meV_per_atom": 7, "magnetic_order": "none"}, "notes_on_the_results": {"notes": ["Without the coupling, the valence edge at Γ has three levels within 13 meV. With it, the second pair of levels there lies 5.1 meV lower than the first, and the third 796 meV lower. The closest fit to one threefold level has a split-off energy of 794 meV. That doesn't count as a value, since without the coupling another level lies 804 meV lower, and the coupling here may be strong enough to mingle the two.", "Without the coupling, the conduction edge isn't a threefold level that lies clear of the other bands, so it gets no split-off energy.", "The remaining notes are on the crystal's structure and ground state.", "The crystal lies 7 meV per atom above another structure of this formula, one from our own calculations in space group P-1."]}, "run_times": {"this_property": ["r²SCAN single point, 2 runs (10 atoms): 10 s (4×4×4 k-mesh) and 14 s (5×5×5 k-mesh) on 4 vCPUs (AMD EPYC).", "r²SCAN single point with band energies, 3 runs (10 atoms, 4×4×4 k-mesh): from 10 s (bands at 14 k-points) to 15 s (bands at 34 k-points) on 4 vCPUs (AMD EPYC), summing to 37 s.", "r²SCAN+SOC single point with band energies (10 atoms, 4×4×4 k-mesh, with a search for the band edges over many further k-points): 15 s on 16 vCPUs (AMD EPYC).", "Together these used 8.1 vCPU-minutes."]}}